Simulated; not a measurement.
{"formula": "NiPdSe", "space_group": "Pnma", "property": "plasma frequency and Fermi velocity", "method": {"name": "r²SCAN", "program": "The DFT code and BoltzTraP2 26.3.1", "known_error": "In our tests on 28 metals, its plasma frequencies missed the measured ones by 13% in the median and were mostly too high, most of all in the magnets Fe and FeSn, at 1.7 and 2.6 times the measured."}, "notes": ["BoltzTraP2 interpolated the bands from 516 irreducible k-points. The sums over the Fermi surface are at 300 K, without spin–orbit coupling. The plasma frequency is Drude's, unscreened. All electrons are taken to have one mean free path λ, which isn't calculated. Correlations that make electrons heavier are left out."], "structure": {"cell": {"a": 8.309, "b": 3.567, "c": 5.958}, "sites": [["Ni", "4c", 0.1153, 0.25, 0.01], ["Pd", "4c", 0.418, 0.25, 0.8497], ["Se", "4c", 0.3421, 0.25, 0.2653]], "relaxed_in": "r²SCAN", "starting_structure": "a calculated one from the Alexandria database"}, "values": {"plasma_frequency_eV": 3.31, "rms_fermi_velocity_1e5_m_per_s": 3.33, "resistivity_times_mean_free_path_1e-16_ohm_m2": 16.2, "lowest_plasma_frequency_eV": 2.76, "highest_plasma_frequency_eV": 3.93, "resistivity_times_mean_free_path_along_best_axis_1e-16_ohm_m2": 12.2, "resistivity_times_mean_free_path_along_worst_axis_1e-16_ohm_m2": 22.6}, "ground_state": {"method": "r²SCAN", "program": "dft", "energy_above_hull_meV_per_atom": 71, "magnetic_order": "none"}, "notes_on_the_results": {"notes": ["The plasma frequency is 3.93 eV along b, 3.12 along c and 2.76 along a, with a root mean square of 3.31. On their own k-mesh, these sums have 0.56 states per eV and atom at the Fermi level.", "The resistivity times λ is 12.2 × 10⁻¹⁶ Ω m² along b, 17.0 along c and 22.6 along a, with a harmonic mean of 16.2."]}, "run_times": {"this_property": ["r²SCAN single point with band energies, 5 runs (12 atoms, 270 k-points): from 13 s (bands at 90 k-points) to 25 s (bands at 320 k-points) on 16 vCPUs (AMD EPYC), summing to 1.7 min.", "BoltzTraP2, band interpolation and Boltzmann transport, 3 runs (12 atoms, 8 bands): from 3 s (90 irreducible k-points) to 4 s (516 irreducible k-points) on 4 vCPUs (Intel Xeon), summing to 10 s.", "Together these used 28 vCPU-minutes."]}}